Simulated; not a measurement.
{"formula": "Ag2Mn3V3O12", "space_group": "C2/c", "property": "surface energy and work function", "of": {"face": "(0 1 0)", "terminations": ["Ag3O2 (out of Ag4O4), with 2 O at 1.37 Å beneath it as cut", "AgO2 (out of Ag4O4), with 2 O at 1.40 Å beneath it as cut"]}, "method": {"name": "r²SCAN on a slab", "program": "dft", "known_error": "In our r²SCAN tests on four faces of Fe and Ni, work functions were 0.25 to 1.0 eV too low, and Fe's mean surface energy matched measurement; other magnets' are untested."}, "notes": ["The slab was started in the crystal's magnetic order, and no other was tried at the face.", "The surface stress is rough: in our test on one face of a metal, it went from 0.8 to 1.9 N/m with the mesh and the thickness.", "The moments are sizes, for each element's outermost atoms, however deep those lie. Each is within a sphere whose radius is about 0.4 of its atom's shortest bond, so a change in that bond at the face changes the value by that alone.", "The cut isn't flat, but goes round some atoms.", "The cut breaks 13.4 Ag–O (2.42 to 2.54 Å) and 5.4 Mn–O (2.10 Å) bonds per nm², for the two new faces together.", "The slab's two sides differ, so its energy and stress are their means, and any pair of numbers is in the order of the terminations.", "In r²SCAN+U (U = 1.7 eV on Mn and 1 eV on V) the crystal has a gap of 0.32 eV. Here it's relaxed and cut without the U, which our slabs keep only for closed shells, or for magnets with a clear gap. The slab's d or f electrons may still have settled in other orbitals than the crystal's, which isn't checked directly.", "The slab's atoms weren't shaken in DFT, so any distortion that orders the orbitals at the face may have been missed. In our tests with a U on six faces whose ions have a choice of orbitals, shaking lowered two surface energies, by 12 and 23%.", "The slab is bare and stoichiometric. A learned potential (PET-OMat) chose its cut and starting positions, from which r²SCAN relaxed it, with its middle held. A reconstruction may have been missed, and no other thickness was tried.", "The remaining notes are on the crystal's structure and ground state.", "r²SCAN can choose the wrong magnetic order, or give one to a crystal that really has none."], "caution": "The crystal's structure or ground state is in some doubt; see the notes after the results.", "values": {"mean_surface_energy_J_per_m2": 0.68, "work_function_eV": [4.13, 6.07], "mean_tensile_surface_stress_averaged_over_directions_N_per_m": 0.8, "outer_atoms_move_out_from_slab_middle_A": [{"O": -0.01, "Ag": {"least": -0.29, "greatest": 0.08}}, {"Ag": 0.06, "O": -0.09}], "moment_within_spheres_of_topmost_atoms_μB": [{"Mn": 3.66}, {"Mn": 3.25}], "their_moment_within_spheres_in_the_crystal_μB": [{"Mn": 3.63}, {"Mn": 3.63}]}, "structure": {"cell": {"a": 11.782, "b": 13.063, "c": 6.821, "beta": 111.79}, "sites": [["Ag", "4a", 0, 0, 0], ["Ag", "4e", 0, 0.495, 0.25], ["Mn", "4e", 0, 0.7691, 0.25], ["Mn", "8f", 0.2096, 0.3384, 0.6198], ["V", "4e", 0, 0.2079, 0.25], ["V", "8f", 0.2281, 0.3881, 0.1201], ["O", "8f", 0.0412, 0.2801, 0.4825], ["O", "8f", 0.1155, 0.1274, 0.252], ["O", "8f", 0.1204, 0.101, 0.825], ["O", "8f", 0.159, 0.4934, 0.6014], ["O", "8f", 0.1604, 0.3257, 0.8791], ["O", "8f", 0.2161, 0.3182, 0.3286]], "relaxed_in": "r²SCAN", "starting_structure": "a calculated one from the Materials Project", "slab": {"atoms": 80, "thickness_A": 13.1, "surface_cell": {"a": 6.82, "b": 11.21, "gamma": 102.6}}}, "ground_state": {"method": "r²SCAN", "program": "dft", "energy_above_hull_meV_per_atom": 36, "magnetic_order": "ferromagnetic"}, "notes_on_the_results": {"notes": ["The remaining notes are on the crystal's structure and ground state.", "Without a U, the gap in r²SCAN of a compound with moments on an open d shell can be several times too narrow."]}, "run_times": {"this_property": ["The learned potential PET-OMat, first guess at the structure, which DFT may not use (40 atoms): 12 s on 4 vCPUs (AMD EPYC).", "The learned potential PET-OMat, screening and relaxations of candidate slabs, 4 runs: from 3.7 min (at most 96 atoms, 1 face) to 13 min (at most 144 atoms, 6 faces) on 16 vCPUs (AMD EPYC), summing to 26 min.", "r²SCAN relaxation in a fixed cell, 5 runs (80 atoms, spin-polarised, cell with vacuum): from 5.1 min (24 k-points, 8 steps) to 15 min (25 k-points, 10 steps) on 16 vCPUs (AMD EPYC), summing to 55 min.", "r²SCAN single point, 8 runs (spin-polarised): from 3.5 min (40 atoms, 400 k-points) to 11 min (80 atoms, 49 k-points, cell with vacuum) on 16 vCPUs (AMD EPYC), summing to 52 min.", "r²SCAN single point with band energies (80 atoms, 49 k-points, bands at 20 k-points, spin-polarised, cell with vacuum): 9.1 min on 16 vCPUs (AMD EPYC).", "Together these used 38 vCPU-hours.", "These runs were for 5 cuts of its faces together."]}}